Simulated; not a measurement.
{"formula": "ScAuZn2", "space_group": "F-43m", "property": "Bader charges", "method": {"name": "r²SCAN, with Bader's analysis of the density", "program": "our DFT code", "known_error": "In our tests on over 100 crystals, our DFT code's and VASP's mean charges of an element differed by 0.01 e in the median, and by about 0.3 e at most, in perchlorates, where our DFT code's match a calculation with all the electrons."}, "notes": ["Sites are numbered by element in the order of the structure's list, and are given only where an element's atoms differ by 0.05 e or more.", "A Bader charge is not an oxidation state: in a salt it's usually smaller, and in an alloy it also counts how the atoms share the space.", "Our own script averages the atoms' charges, and gives any maximum of the density on a bond between two like atoms of a non-metal or metalloid to those atoms.", "Electrons between the atoms, as in an electride, count as an atom's unless the density has a maximum there.", "The values leave out spin–orbit coupling."], "structure": {"cell": {"a": 6.42}, "sites": [["Sc", "4a", 0, 0, 0], ["Au", "4c", 0.25, 0.25, 0.25], ["Zn", "4b", 0.5, 0.5, 0.5], ["Zn", "4d", 0.75, 0.75, 0.75]], "relaxed_in": "r²SCAN", "starting_structure": "a calculated one from the Open Quantum Materials Database"}, "values": {"mean_charges_e": {"Sc": 1.56, "Au": -1.41, "Zn": -0.08}, "charges_of_unlike_sites_e": {"Zn1": 0.13, "Zn2": -0.28}, "mean_basin_volumes_Å3": {"Sc": 10.7, "Au": 24.4, "Zn": 15.5}}, "ground_state": {"method": "r²SCAN", "program": "our DFT code", "energy_above_hull_meV_per_atom": 34, "magnetic_order": "none"}, "run_times": {"this_property": ["Our DFT code, r²SCAN single point with Bader charges (4 atoms, 15×15×15 k-mesh): 15 s on 4 vCPUs (AMD EPYC)."]}}